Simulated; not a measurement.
{"material": "amorphous Sc₀.₉Si₀.₁O₁.₅₅ on SiGe₃", "family": "amorphous insulators on silicon, germanium and other cubic channels", "design": {"channel": "SiGe3", "host": "Sc", "guest": "Si", "share": 0.1, "nitrogen": 0}, "what": "one cell of amorphous Sc₀.₉Si₀.₁O₁.₅₅", "formula": "Sc38O65Si4", "method": "Quenched from the melt with the learned potential PET-MAD, which also gave the vibrations, and relaxed with its cell in r²SCAN (our DFT code). The gap with vibrations is from one snapshot, so its difference from the gap at rest is noisy. A gap is at Γ. It passes over one filled level for every 20 anions, and up to as many empty ones that are spread over fewer than ten atoms. The number of empty levels that are passed over is 1 in r²SCAN, 1 in HSE06, and in dielectric-dependent PBE0 1 at rest and 3 in the snapshot. So those four gaps may not all end on the same level. With 1 empty level passed over in each, and the same filled ones, the gaps would be 4.25, 5.44, 6.18 and 5.81 eV. Our DFT code is version 0.2.0, and VASP is version 6.6.1, in our patched build r10. PET-MAD gives forces in two ways, as the gradient of its energy and by a quicker direct prediction, which needn't agree with it. This cell was quenched with the gradient, and the glasses in the method's own check against measurements with the direct forces. The optical permittivity is from r²SCAN in VASP.", "check_against_measurements": {"summary": "This method failed its check, against internal photoemission from one group on 12 channels and photoemission from seven groups on silicon. Between channels, a change in the insulator's conduction edge over the channel's valence edge was 0.68 eV off (root mean square), where 0.5 was allowed and predicting no change gives 0.70. A change of insulator was 0.69 eV off for electrons, against 0.64, and 0.87 for holes, against 0.92. Without silica, both were about twice as far off as predicting no change. Against internal photoemission, the conduction edges of insulators other than silica lay 0.5 eV too low on silicon, on average, and 0.5 eV too high on germanium. Barriers for holes were 0.7 eV too high on average, and Al₂O₃'s and HfO₂'s on silicon 0.9 to 2.3 eV too high. Nine of the alloy channels weren't compared, SiGe among them. The channel's gap, which the barrier for electrons subtracts, is unchecked, as are the density, the permittivity and the bonds.", "properties": {}}, "caveats": ["By our own rule, a cell is partly crystallised if its cations' strongest Bragg peak is over half a perfect crystal's. Glassy ones have 0.15 to 0.4 of it, and some lie between.", "The hybrid's gaps of these glasses can miss those of real films by about 2 eV either way. Silica's is 9.9 eV against a measured 8.9 (Afanas'ev and Stesmans, 2000)."], "quench_ps": 14.4, "partly_crystallised": false, "density_g_cm3": 3.62, "optical_permittivity_zz": 4.044, "gap_ev": {"r2scan": 4.246, "hse06": 5.445, "dielectric_dependent_pbe0": 6.18, "dielectric_dependent_pbe0_with_vibrations": 6.03}, "cations": {"Sc": {"anions_around": 6.0, "median_bond_angstrom": 2.116}, "Si": {"anions_around": 4.0, "median_bond_angstrom": 1.639}}, "largest_force_left_ev_angstrom": 0.05, "structure_from_learned_potential": {"lattice_angstrom": [[10.964, 0.0, 0.0], [0.0, 10.964, 0.0], [0.0, 0.0, 10.964]], "sites_fractional": [["O", 0.9765, 0.0619, 0.583], ["O", 0.942, 0.5495, 0.2521], ["O", 0.799, 0.9421, 0.469], ["O", 0.4011, 0.7236, 0.3752], ["O", 0.7784, 0.7117, 0.4017], ["O", 0.7754, 0.4252, 0.8086], ["Sc", 0.6935, 0.5995, 0.5127], ["Sc", 0.2403, 0.7374, 0.1166], ["Sc", 0.9551, 0.6373, 0.4121], ["O", 0.343, 0.0959, 0.6669], ["Sc", 0.9889, 0.3767, 0.1973], ["O", 0.8069, 0.018, 0.2315], ["O", 0.474, 0.8754, 0.8236], ["Sc", 0.9452, 0.9241, 0.1361], ["Sc", 0.147, 0.7114, 0.6299], ["O", 0.8332, 0.2871, 0.597], ["Sc", 0.9106, 0.8841, 0.6017], ["Si", 0.3833, 0.2185, 0.5859], ["O", 0.8924, 0.9929, 0.9755], ["O", 0.5577, 0.9674, 0.3932], ["Sc", 0.0144, 0.1217, 0.9511], ["Sc", 0.1637, 0.042, 0.6048], ["Sc", 0.4974, 0.3767, 0.402], ["O", 0.6847, 0.2542, 0.0432], ["O", 0.1978, 0.6405, 0.9517], ["O", 0.262, 0.1438, 0.2267], ["Sc", 0.52, 0.1694, 0.0214], ["O", 0.3281, 0.0904, 0.0018], ["O", 0.6509, 0.7385, 0.9152], ["O", 0.7393, 0.174, 0.402], ["Sc", 0.8927, 0.545, 0.6981], ["O", 0.8697, 0.5099, 0.5086], ["O", 0.1424, 0.813, 0.8034], ["O", 0.5649, 0.7661, 0.1953], ["Sc", 0.9082, 0.075, 0.3867], ["O", 0.8842, 0.1993, 0.8402], ["Sc", 0.8163, 0.3464, 0.4234], ["O", 0.53, 0.2209, 0.5665], ["O", 0.0352, 0.9706, 0.3058], ["Sc", 0.1848, 0.4243, 0.5992], ["O", 0.9914, 0.4682, 0.0224], ["O", 0.6748, 0.128, 0.7138], ["O", 0.5596, 0.9379, 0.6253], ["Sc", 0.6442, 0.5544, 0.8738], ["Sc", 0.4155, 0.4219, 0.8496], ["Sc", 0.5116, 0.048, 0.7663], ["Sc", 0.6693, 0.3165, 0.6768], ["O", 0.4521, 0.6165, 0.8179], ["O", 0.3273, 0.323, 0.6762], ["O", 0.1122, 0.8744, 0.5408], ["Sc", 0.1807, 0.882, 0.3584], ["O", 0.5397, 0.0603, 0.167], ["Sc", 0.9783, 0.2283, 0.6783], ["Sc", 0.7733, 0.0432, 0.8492], ["O", 0.7896, 0.8985, 0.7357], ["O", 0.9818, 0.2479, 0.3466], ["O", 0.5425, 0.4454, 0.7169], ["O", 0.5517, 0.701, 0.5707], ["O", 0.1107, 0.0188, 0.0692], ["O", 0.7502, 0.52, 0.037], ["O", 0.7845, 0.3542, 0.236], ["O", 0.2359, 0.5532, 0.7191], ["Sc", 0.6335, 0.7914, 0.7338], ["Sc", 0.5451, 0.8535, 0.0084], ["O", 0.3284, 0.7586, 0.6324], ["O", 0.6077, 0.0266, 0.9329], ["O", 0.1196, 0.1206, 0.7848], ["O", 0.1659, 0.4043, 0.286], ["Sc", 0.6272, 0.427, 0.1445], ["O", 0.3535, 0.6109, 0.1863], ["Sc", 0.1712, 0.242, 0.3598], ["Sc", 0.2802, 0.1914, 0.8415], ["O", 0.9626, 0.2443, 0.0702], ["O", 0.5261, 0.4439, 0.9878], ["Sc", 0.2441, 0.5638, 0.3464], ["O", 0.8315, 0.7848, 0.1714], ["O", 0.5357, 0.2846, 0.2498], ["O", 0.0341, 0.7706, 0.0384], ["Si", 0.4752, 0.6654, 0.2586], ["Sc", 0.1165, 0.4769, 0.8843], ["O", 0.5526, 0.5395, 0.2908], ["O", 0.1464, 0.7154, 0.2884], ["Sc", 0.3379, 0.7542, 0.8374], ["O", 0.3573, 0.4819, 0.4799], ["Sc", 0.4271, 0.0753, 0.3149], ["O", 0.7315, 0.6318, 0.6988], ["O", 0.31, 0.9814, 0.4465], ["O", 0.1395, 0.2343, 0.5478], ["O", 0.3533, 0.2289, 0.4376], ["O", 0.4643, 0.2206, 0.85], ["Sc", 0.7004, 0.1725, 0.2189], ["Sc", 0.8363, 0.3459, 0.9676], ["Sc", 0.8905, 0.6262, 0.0971], ["Sc", 0.6618, 0.0565, 0.5285], ["O", 0.9877, 0.6307, 0.841], ["Sc", 0.443, 0.8514, 0.5078], ["O", 0.0387, 0.4068, 0.7229], ["Si", 0.2462, 0.0422, 0.1181], ["O", 0.1275, 0.5739, 0.4935], ["O", 0.2832, 0.9178, 0.1947], ["O", 0.2461, 0.3529, 0.9126], ["Si", 0.0798, 0.7261, 0.9049], ["Sc", 0.7159, 0.8535, 0.2999], ["O", 0.9593, 0.7068, 0.6037], ["Sc", 0.4208, 0.5863, 0.633], ["O", 0.6501, 0.4184, 0.4902], ["O", 0.373, 0.7967, 0.0125]]}, "structure_after_r2scan": {"lattice_angstrom": [[11.074, 0.024, 0.174], [0.024, 10.9, -0.099], [0.174, -0.099, 10.874]], "sites_fractional": [["O", 0.9806, 0.062, 0.5754], ["O", 0.9399, 0.5458, 0.2527], ["O", 0.796, 0.9477, 0.4691], ["O", 0.3991, 0.7224, 0.3797], ["O", 0.7853, 0.7149, 0.4074], ["O", 0.7763, 0.4257, 0.8055], ["Sc", 0.6966, 0.6009, 0.5148], ["Sc", 0.2408, 0.7322, 0.1196], ["Sc", 0.9605, 0.6364, 0.4127], ["O", 0.3469, 0.0954, 0.6659], ["Sc", 0.9942, 0.3752, 0.192], ["O", 0.8054, 0.0177, 0.2307], ["O", 0.473, 0.8783, 0.8269], ["Sc", 0.9425, 0.9235, 0.1342], ["Sc", 0.1449, 0.7107, 0.6367], ["O", 0.8364, 0.2847, 0.59], ["Sc", 0.909, 0.8866, 0.5976], ["Si", 0.3858, 0.2174, 0.5839], ["O", 0.8907, 0.9898, 0.9716], ["O", 0.5546, 0.9679, 0.3929], ["Sc", 0.0138, 0.1154, 0.9445], ["Sc", 0.1674, 0.0417, 0.6032], ["Sc", 0.5017, 0.372, 0.4015], ["O", 0.688, 0.251, 0.0364], ["O", 0.1969, 0.6403, 0.9537], ["O", 0.2603, 0.143, 0.2251], ["Sc", 0.5177, 0.1752, 0.0274], ["O", 0.3257, 0.0867, 0.9984], ["O", 0.6446, 0.7419, 0.9174], ["O", 0.7376, 0.1785, 0.398], ["Sc", 0.8936, 0.5472, 0.6982], ["O", 0.8709, 0.5103, 0.51], ["O", 0.1459, 0.8173, 0.8115], ["O", 0.5644, 0.7667, 0.1986], ["Sc", 0.9074, 0.0778, 0.3871], ["O", 0.8867, 0.1981, 0.8365], ["Sc", 0.8184, 0.3495, 0.4183], ["O", 0.5314, 0.2244, 0.5627], ["O", 0.0292, 0.9628, 0.3075], ["Sc", 0.1882, 0.4229, 0.6], ["O", 0.9894, 0.4679, 0.0191], ["O", 0.6731, 0.1327, 0.7133], ["O", 0.5603, 0.9388, 0.6258], ["Sc", 0.6432, 0.5571, 0.8747], ["Sc", 0.4172, 0.4216, 0.8553], ["Sc", 0.5115, 0.0508, 0.77], ["Sc", 0.6722, 0.319, 0.6743], ["O", 0.4466, 0.6155, 0.8215], ["O", 0.329, 0.3232, 0.6768], ["O", 0.1127, 0.8712, 0.5455], ["Sc", 0.1752, 0.8788, 0.3614], ["O", 0.5309, 0.0489, 0.1591], ["Sc", 0.9785, 0.2299, 0.6728], ["Sc", 0.7706, 0.0488, 0.8508], ["O", 0.7877, 0.9026, 0.7348], ["O", 0.9848, 0.2491, 0.3434], ["O", 0.5445, 0.4461, 0.7187], ["O", 0.5515, 0.7007, 0.5728], ["O", 0.1083, 0.0186, 0.0678], ["O", 0.7503, 0.5219, 0.0348], ["O", 0.787, 0.3513, 0.229], ["O", 0.2337, 0.553, 0.7211], ["Sc", 0.6341, 0.7949, 0.7364], ["Sc", 0.539, 0.8626, 0.0151], ["O", 0.3273, 0.7577, 0.6366], ["O", 0.6054, 0.0302, 0.9317], ["O", 0.1222, 0.121, 0.7804], ["O", 0.168, 0.4059, 0.2828], ["Sc", 0.6294, 0.4284, 0.1428], ["O", 0.3573, 0.6099, 0.1872], ["Sc", 0.1719, 0.2447, 0.3581], ["Sc", 0.2797, 0.1918, 0.8425], ["O", 0.9636, 0.2429, 0.0642], ["O", 0.5285, 0.4424, 0.9904], ["Sc", 0.2481, 0.5608, 0.3493], ["O", 0.8292, 0.7835, 0.1725], ["O", 0.539, 0.282, 0.2407], ["O", 0.0325, 0.7682, 0.0455], ["Si", 0.4754, 0.665, 0.2603], ["Sc", 0.1179, 0.4776, 0.8802], ["O", 0.5527, 0.5388, 0.291], ["O", 0.1451, 0.7091, 0.2943], ["Sc", 0.3379, 0.7595, 0.8406], ["O", 0.3594, 0.4781, 0.4801], ["Sc", 0.4205, 0.0636, 0.3122], ["O", 0.7309, 0.6335, 0.701], ["O", 0.3047, 0.9791, 0.4488], ["O", 0.1423, 0.2357, 0.5464], ["O", 0.3569, 0.2246, 0.4352], ["O", 0.4613, 0.2236, 0.8553], ["Sc", 0.7055, 0.174, 0.2144], ["Sc", 0.8385, 0.3451, 0.9644], ["Sc", 0.8896, 0.6241, 0.0982], ["Sc", 0.6569, 0.0607, 0.5257], ["O", 0.9928, 0.6344, 0.8393], ["Sc", 0.4415, 0.8507, 0.514], ["O", 0.0382, 0.4075, 0.7218], ["Si", 0.2421, 0.0398, 0.1158], ["O", 0.1294, 0.5709, 0.4982], ["O", 0.2757, 0.9173, 0.1963], ["O", 0.2452, 0.3555, 0.914], ["Si", 0.0816, 0.7274, 0.9095], ["Sc", 0.7169, 0.8533, 0.3039], ["O", 0.9594, 0.7081, 0.6047], ["Sc", 0.4211, 0.5848, 0.6358], ["O", 0.6522, 0.4199, 0.4869], ["O", 0.3712, 0.7977, 0.0175]]}, "run_times": ["r²SCAN and HSE06 on the channel's crystal in our DFT code (8 atoms): 227 s on 16 vCPUs (AMD EPYC).", "melt and quench of the insulator on the channel with PET-MAD, 10 runs (234 atoms): 525 to 1,523 s each on 16 vCPUs (AMD EPYC, Intel Xeon).", "r²SCAN relaxation of the stack in our DFT code, 10 runs (234 atoms): 217 to 832 s each on 16 vCPUs (AMD EPYC, Intel Xeon).", "melt, quench and vibrations of the glass with PET-MAD, on its energy's gradient, 6 runs (107 atoms): 3,267 to 3,553 s each on 4 vCPUs (AMD EPYC).", "r²SCAN relaxation of the glass in our DFT code, 6 runs (107 atoms): 120 to 359 s each on 16 vCPUs (AMD EPYC, Intel Xeon).", "levels of the glass in our DFT code, once with HSE06 and twice with dielectric-dependent PBE0, 6 runs (107 atoms): 250 to 1,252 s each on 16 vCPUs (AMD EPYC, Intel Xeon)."]}